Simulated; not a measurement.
{"material": "amorphous Si₆₈Zr₁₇Al₁₅ oxide", "family": "silicate glasses and oxynitrides", "design": {"base": "Si", "second": "Al", "second_percent": 15, "third": "Zr", "third_percent": 17, "fourth": null, "fourth_percent": 0, "nitrogen": 0}, "nominal_atomic_percent": {"Al": 5.13, "O": 65.81, "Si": 23.25, "Zr": 5.81}, "method": "One cell of this glass, which learned potentials quenched from the melt and DFT then relaxed. One cell's values scatter about the glass's. Springs kept the hot anions from pairing. So fast a quench leaves more disorder than a real glass has, and the composition may really crystallise or unmix. VASP then calculated the cells in r²SCAN+rVV10 at one k-point, without spin. A cell counts as relaxed if no force is over 0.15 eV/Å. A learned potential proposes how the ions follow a strain or a field, and directions in which it slides are pinned. That can leave one cell's modulus a fifth too high. The moduli are Voigt's averages, an upper bound. Neighbours are counted within 1.32 times the cation's usual distance to its three nearest anions, and their means are over the cations. The mean bond length averages each kind of bond's median. The formation energy is from the elements' crystals and molecules, whose runs had their own cutoff and k-meshes, with no correction. The electrons' responses are plain r²SCAN's. The spectrum is of independent electrons on a finer mesh, with the empty bands raised by HSE06's shift. Tauc's line is fitted where α is 30,000 to 200,000 per cm, and no gap is given where it ends well below the cells' lowest transitions. The index is at 633 nm, from ε∞ in a finite field, with that spectrum's dispersion.", "check_against_measurements": {"summary": "Against measurements on dense films and bulk glasses of oxides and oxynitrides, this method's mean error, and its root-mean-square error in a change, were: density 1% low and 5% (45 cases); Young's modulus 18% low and 21% (29 cases); index 1% high and 3% (34 cases); dielectric constant κ 3% low and 37% (76 cases); Tauc gap 13% low and 23% (31 cases, and 1 with no value). Over amorphous materials of all sorts, they were 1% high and 2% for 50 bond lengths, and 1% high and 13% for 53 coordination numbers. No formation energy or thermal conductivity was compared.", "properties": {"density": {"bar": "met", "least_change_taken_as_resolved": "12%"}, "Young's modulus": {"bar": "missed, with an error in a change of 21% (23% among films), against a bar of 11% and 64% for predicting no change", "least_change_taken_as_resolved": "26%"}, "refractive index": {"bar": "missed, with an error in a change of 4.1% among films, against a bar of 3.5% and 19% for predicting no change", "least_change_taken_as_resolved": "7%"}, "dielectric constant κ": {"bar": "missed, with an error in a change of 37% (45% among films), against a bar of 15% and 90% for predicting no change", "least_change_taken_as_resolved": "57%"}, "Tauc gap": {"bar": "missed, with an error in a change of 23%, against a bar of 9% and 39% for predicting no change", "least_change_taken_as_resolved": "26%"}, "mean bond length": {"bar": "missed, with an error in a change of 2.7% among films, against a bar of 2% and 22% for predicting no change", "least_change_taken_as_resolved": "4%"}, "mean coordination number": {"bar": "missed, with an error in a change of 13% (15% among films), against a bar of 10% and 69% for predicting no change", "least_change_taken_as_resolved": "17%"}}}, "atoms_in_the_cell": {"Al": 6, "O": 67, "Si": 23, "Zr": 6}, "density_g_per_cm3": 2.759, "youngs_modulus_gpa": 71.494, "mean_coordination": 4.286, "mean_bond_length_angstrom": 1.763, "formation_energy_ev_per_atom": -3.084, "static_dielectric_constant": 6.027, "refractive_index": 1.588, "tauc_gap_ev": 5.545, "bulk_modulus_gpa": 45.168, "shear_modulus_gpa": 28.917, "electronic_dielectric_constant": 2.48, "hse06_gap_between_levels_at_gamma_ev": 5.643, "failures": [], "structure_from_the_learned_potential": {"cubic_cell_side_angstrom": 11.377, "positions_angstrom": {"Al": [[2.417, 3.257, 1.174], [3.175, 5.58, 10.633], [10.084, 1.598, 9.571], [0.845, 0.678, 0.27], [3.777, 7.357, 3.612], [7.648, 10.548, 2.575]], "O": [[4.756, 0.054, 10.96], [2.522, 7.735, 2.42], [3.716, 9.435, 9.665], [5.638, 1.08, 5.771], [10.83, 9.021, 2.326], [2.182, 10.954, 0.026], [4.298, 3.882, 4.852], [0.437, 4.71, 7.569], [7.703, 8.806, 2.526], [6.739, 5.323, 8.214], [9.55, 2.557, 10.86], [1.666, 3.554, 4.981], [0.127, 7.043, 0.606], [1.175, 0.75, 5.785], [9.181, 0.004, 6.183], [5.961, 0.533, 8.176], [4.86, 5.318, 10.957], [9.403, 10.861, 3.342], [5.319, 2.895, 8.936], [6.897, 1.362, 10.414], [2.277, 5.011, 0.75], [9.062, 0.374, 8.894], [10.974, 9.881, 5.149], [7.144, 7.478, 6.899], [9.783, 3.703, 6.016], [2.771, 5.854, 4.045], [9.406, 4.715, 8.372], [2.74, 7.049, 9.846], [7.53, 6.438, 1.586], [4.109, 10.499, 6.678], [8.513, 9.029, 5.163], [3.067, 2.86, 2.788], [2.134, 9.73, 5.201], [2.87, 5.114, 6.685], [0.735, 11.27, 3.382], [4.914, 7.361, 8.374], [9.102, 4.169, 3.566], [11.2, 10.775, 7.813], [7.748, 2.814, 8.396], [2.632, 4.469, 9.289], [7.448, 3.341, 1.152], [6.166, 8.302, 0.447], [7.831, 2.275, 4.837], [2.756, 8.421, 7.456], [2.892, 0.51, 9.072], [3.403, 2.636, 11.297], [6.975, 11.29, 3.947], [8.796, 8.538, 11.287], [9.727, 4.657, 1.041], [10.829, 11.358, 1.072], [8.863, 9.34, 7.742], [7.026, 11.217, 1.142], [6.904, 10.095, 10.137], [0.369, 4.165, 2.717], [7.239, 7.508, 9.529], [7.878, 4.599, 10.466], [10.774, 2.363, 8.052], [5.323, 7.348, 2.776], [1.141, 2.044, 1.398], [5.06, 4.443, 2.351], [10.535, 6.327, 2.893], [5.595, 2.098, 3.389], [2.175, 2.698, 7.738], [10.457, 2.053, 4.105], [0.377, 1.122, 9.981], [6.581, 9.999, 6.563], [4.115, 8.176, 5.121]], "Si": [[3.503, 8.038, 8.862], [6.542, 1.352, 4.459], [5.562, 11.202, 6.775], [6.602, 7.766, 1.934], [0.947, 10.743, 4.972], [6.395, 11.336, 11.063], [3.37, 10.838, 10.353], [8.709, 3.663, 0.22], [10.865, 10.602, 2.451], [4.55, 3.311, 3.355], [6.548, 1.841, 8.92], [7.893, 4.393, 8.832], [10.437, 3.864, 7.466], [9.437, 10.334, 4.961], [9.569, 10.806, 7.718], [7.759, 8.924, 6.607], [2.877, 4.639, 5.116], [6.449, 6.921, 8.262], [1.982, 4.341, 7.778], [10.226, 4.764, 2.593], [9.255, 2.987, 4.666], [7.303, 8.631, 10.681], [3.344, 9.147, 6.117]], "Zr": [[1.277, 6.348, 2.051], [9.8, 7.626, 1.348], [3.52, 2.503, 9.427], [0.964, 2.326, 3.586], [6.242, 4.949, 0.894], [1.098, 0.896, 7.929]]}}, "structure_relaxed_by_dft": {"cubic_cell_side_angstrom": 11.346, "positions_angstrom": {"Al": [[2.288, 3.237, 1.157], [3.131, 5.55, 10.568], [10.105, 1.578, 9.55], [0.854, 0.629, 0.273], [3.777, 7.344, 3.619], [7.596, 10.492, 2.596]], "O": [[4.745, 0.112, 10.878], [2.542, 7.754, 2.416], [3.749, 9.344, 9.705], [5.619, 1.155, 5.768], [10.74, 8.961, 2.331], [2.193, 10.869, 0.076], [4.317, 3.86, 4.768], [0.521, 4.634, 7.533], [7.687, 8.757, 2.543], [6.76, 5.33, 8.09], [9.593, 2.627, 10.773], [1.689, 3.519, 4.96], [0.14, 7.021, 0.591], [1.149, 0.752, 5.708], [9.187, 0.057, 6.176], [5.549, 0.898, 8.227], [4.817, 5.446, 10.936], [9.34, 10.841, 3.312], [5.442, 3.104, 9.466], [7.03, 1.249, 10.372], [2.249, 4.982, 0.716], [9.089, 0.36, 8.875], [10.879, 9.83, 5.114], [6.976, 7.603, 6.885], [9.811, 3.647, 5.974], [2.78, 5.846, 4.024], [9.426, 4.699, 8.294], [2.612, 7.0, 9.789], [7.535, 6.396, 1.574], [4.073, 10.524, 6.641], [8.329, 9.126, 5.176], [3.045, 2.834, 2.727], [2.081, 9.677, 5.203], [2.941, 5.064, 6.642], [0.707, 11.185, 3.346], [4.82, 7.249, 8.373], [9.119, 4.152, 3.533], [11.224, 10.713, 7.753], [7.694, 2.836, 8.343], [2.726, 4.391, 9.236], [7.461, 3.342, 1.075], [6.142, 8.248, 0.471], [7.806, 2.278, 4.785], [2.736, 8.448, 7.457], [2.861, 0.41, 9.046], [3.134, 2.527, 11.188], [6.931, 11.236, 3.977], [8.758, 8.49, 11.241], [9.737, 4.704, 1.025], [10.773, 11.272, 1.02], [8.893, 9.303, 7.712], [6.944, 11.116, 1.157], [6.83, 10.015, 10.079], [0.426, 4.125, 2.683], [7.174, 7.445, 9.503], [7.914, 4.658, 10.387], [10.794, 2.33, 8.028], [5.328, 7.285, 2.807], [1.073, 1.969, 1.439], [5.055, 4.393, 2.255], [10.572, 6.305, 2.903], [5.566, 2.044, 3.329], [2.299, 2.62, 7.679], [10.421, 2.0, 4.047], [0.409, 1.07, 9.949], [6.614, 10.227, 6.875], [4.118, 8.192, 5.116]], "Si": [[3.444, 7.987, 8.857], [6.513, 1.355, 4.438], [5.459, 11.326, 6.852], [6.595, 7.712, 1.955], [0.894, 10.684, 4.945], [6.38, 11.262, 11.025], [3.357, 10.762, 10.341], [8.736, 3.711, 0.178], [10.793, 10.544, 2.416], [4.537, 3.275, 3.268], [6.514, 1.967, 9.042], [7.904, 4.421, 8.754], [10.468, 3.824, 7.42], [9.357, 10.347, 4.942], [9.595, 10.773, 7.689], [7.667, 9.025, 6.667], [2.897, 4.608, 5.07], [6.372, 6.904, 8.222], [2.072, 4.265, 7.736], [10.259, 4.744, 2.581], [9.249, 2.958, 4.623], [7.257, 8.565, 10.652], [3.32, 9.149, 6.107]], "Zr": [[1.306, 6.352, 2.039], [9.762, 7.548, 1.324], [3.628, 2.393, 9.394], [0.983, 2.243, 3.6], [6.23, 4.947, 0.81], [1.139, 0.861, 7.904]]}}, "run_times": ["melt and quench on the learned potential PET-MAD-S 1.6 (with VASP's single points, to correct its pressure), 6 runs (97 to 102 atoms): 3,401 to 4,935 s each on 4 vCPUs (AMD EPYC, Intel Xeon).", "r²SCAN+rVV10 relaxation in VASP, 6 runs (97 to 102 atoms): 303 to 1,247 s each on 16 vCPUs (AMD EPYC, Intel Xeon).", "r²SCAN response to a field in VASP, 4 runs (97 to 102 atoms): 1,449 to 2,244 s each on 16 vCPUs (AMD EPYC).", "r²SCAN response to a field in VASP (again, by damped steps, as the Born charges had missed their sum rule), 2 runs (99 to 102 atoms): 2,628 to 2,965 s each on 16 vCPUs (AMD EPYC).", "r²SCAN+rVV10 force constants in VASP, 4 runs (97 to 102 atoms): 487 to 891 s each on 16 vCPUs (AMD EPYC, Intel Xeon).", "r²SCAN+rVV10 elastic constants in VASP, 6 runs (97 to 102 atoms): 747 to 1,205 s each on 16 vCPUs (AMD EPYC).", "HSE06 levels in VASP, 4 runs (97 to 102 atoms): 120 to 283 s each on 16 vCPUs (AMD EPYC, Intel Xeon).", "r²SCAN optical spectrum in VASP, 4 runs (97 to 102 atoms): 416 to 717 s each on 16 vCPUs (AMD EPYC, Intel Xeon)."]}